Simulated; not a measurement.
{"fragment": "CCHCHC", "formula": "C4H2", "face": "Rh(111)", "about": "Part of a network of reactions for the thermal atomic layer deposition of Rh on itself. The slab was cut from the crystal at rev-vdW-DF2's lattice (a = 3.811 Å), and is 6.6 Å thick, with its lowest 50% of atoms held. In rev-vdW-DF2's tests of this slab with Cl, CO and an adatom, a finer k-mesh than the energies' moved an energy of adsorption by up to 0.01 eV (0.6%), a wider cell (where the site was the same) by 0.04 eV (2.1%), and more held layers by 0.06 eV (3.0%), where the percentages are of those energies' mean size. The clean slab has no moment in rev-vdW-DF2, but r²SCAN+rVV10 has a magnetic state that is 3 meV an atom lower, which isn't used.", "method": "Plane-wave PAW DFT. rev-vdW-DF2 made the structures and vibrations, from starts that learned potentials proposed, and r²SCAN+rVV10, optB88-vdW and RPBE are single points on those structures. optB88-vdW is close kin to rev-vdW-DF2, so their agreement shows little, and RPBE has no dispersion, so it binds large fragments too weakly. A star marks what is adsorbed. Each fragment is alone in its cell on a clean face, where a film that grows is crowded and rough. Energies are electronic, with no zero-point energy unless they say so. The slab is Rh64, with its lowest 32 atoms held, in a cell of 1.01 nm² by 22.5 Å, with a dipole correction. Its k-mesh is 2×2 shifted for structures and 3×3 shifted for energies, which are extrapolated from a Gaussian smearing of 0.2 eV. Each energy had a search for lower electronic states. rev-vdW-DF2's also tested for a magnet, and the other methods have spin only where it found one. Free molecules and solids were relaxed in rev-vdW-DF2 too, in cells and meshes of their own, and each method has one cutoff for them and the slab. Atoms count as bonded within 1.22 times the sum of their covalent radii plus 0.1 Å, and hollows of different stacking aren't told apart. Wavenumbers are with the slab held still, so by the reduced mass the stretch of a bond to one of its atoms is too low, by up to about half where that atom is much the lighter.", "search": "The learned potential PET-MAD relaxed 56 starts, which were made by docking it at random sites. It then tried 32 changes to the lowest. Another learned potential relaxed 96 more starts. DFT relaxed 2 of the proposed structures.", "known_errors": ["Against 9 binding energies of H, O and small molecules on Ru, Rh and Ir, derived from measurements, the mean absolute error was 0.33 eV (29% of the mean size) in rev-vdW-DF2, 0.49 (43%) in r²SCAN+rVV10, 0.33 (29%) in optB88-vdW and 0.29 (25%) in RPBE. In rev-vdW-DF2, all of them were too strong. RPBE's error is mostly that of NH₃ and two alkanes, which it binds too weakly or not at all. In rev-vdW-DF2, 7 differences between them of over 0.2 eV (0.61 on average) were 25% off, and 100% had the right sign. So rev-vdW-DF2 missed our pass mark (0.2 eV and 25%, with differences under 50% off and 85% right in sign). Trends between faces are barely tested. No measured case had a halogen, a precursor or a large ligand, or was on Mo or a compound.", "A random 75 early fragments were searched again, about three times as hard and from another seed. In rev-vdW-DF2 that found a state over 0.1 eV lower (3% of a mean formation energy) in 6 of them, by at most 0.8 eV. The larger ones among them had had about 50 to 65 starts on PET-MAD, where later ones have 112."], "first_starts_that_became_something_else_on_PET-MAD": {"cyclo[CCCHCH]*": 1}, "formation_energy_eV": {"reaction": "4 CH4(g) → CCHCHC* + 7 H2(g)", "rev-vdW-DF2": 3.97, "r²SCAN+rVV10": 4.33, "optB88-vdW": 4.14, "RPBE": 5.41, "range": "1.44 eV, 32% of their mean size (0.36 eV without RPBE)", "signs": "agree"}, "in_rev-vdW-DF2": {"bonded": "C to 3 Rh (×2); C to 1 Rh (×2)", "bonds_to_the_slab_Å": {"C1–Rh(s)": [1.96, 2.0, 2.03], "C2–Rh(s)": [2.3], "C4–Rh(s)": [2.29], "C6–Rh(s)": [1.96, 2.0, 2.03]}, "own_bonds_Å": {"C1–C2": 1.43, "C2–H3": 1.09, "C2–C4": 1.46, "C4–H5": 1.09, "C4–C6": 1.43}, "bader_charge_e": -0.6, "bader_charges_e": {"C1": -0.33, "C2": -0.04, "H3": 0.08, "C4": -0.04, "H5": 0.08, "C6": -0.33}, "work_function_eV": {"clean": 5.43, "with_it": 4.96}, "d_band_centre_of_the_bonded_atoms_when_clean_eV": -1.77, "largest_move_of_a_slab_atom_Å": 0.15, "wavenumbers_cm-1": "205 253 355 374 438 501 508 542 737 740 822 974 1106 1150 1243 1331 3061 3074", "poses_and_their_eV_above_it_on_the_structures_mesh": [["C to 3 Rh (×2); C to 1 Rh (×2)", 0.0], ["C to 3 Rh (×2); C to 1 Rh (×2)", 0.06]], "structure_Å": "C1 0.00 0.00 1.27; C2 -0.52 -0.97 2.18; H3 -1.26 -0.75 2.96; C4 0.21 -2.24 2.18; H5 0.03 -2.99 2.95; C6 1.31 -2.28 1.27; Rh(s) -1.44 -0.78 0.08; Rh(s) 1.40 -0.71 0.04; Rh(s) -0.04 1.61 0.15; Rh(s) -0.09 -3.12 0.08; Rh(s) 2.69 -3.11 0.15"}, "run_times": ["a search for a fragment's poses with the learned potential PET-MAD (70 atoms): 242 s on 16 vCPUs (AMD EPYC).", "relaxations with a learned potential, and not DFT (70 atoms): 9 s on one shared H100.", "rev-vdW-DF2 relaxation of a slab, 3 runs (64 to 70 atoms): 27 to 69 s each on 16 vCPUs (AMD EPYC).", "rev-vdW-DF2 single point on a slab, with a search for lower electronic states, 3 runs (64 to 70 atoms): 21 to 572 s each on 16 vCPUs (AMD EPYC, Intel Xeon).", "r²SCAN+rVV10 single point on a slab, with a search for lower electronic states, 2 runs (64 to 70 atoms): 103 to 140 s each on 16 vCPUs (AMD EPYC).", "optB88-vdW single point on a slab, with a search for lower electronic states, 2 runs (64 to 70 atoms): 43 to 50 s each on 16 vCPUs (AMD EPYC).", "RPBE single point on a slab, with a search for lower electronic states, 2 runs (64 to 70 atoms): 26 to 44 s each on 16 vCPUs (AMD EPYC).", "rev-vdW-DF2 force constants of an adsorbate by finite differences in the DFT code (70 atoms): 448 s on 16 vCPUs (AMD EPYC)."]}